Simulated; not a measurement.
{"property": "capture of carriers at a defect's level", "host": "orthorhombic Si₂N₂O", "formula": "Si2N2O", "space_group": "Cmc2_1", "defect": "a vacancy of O", "symbol": "v_O", "level": "(+2/+1)", "series": ["Capture at the levels of v_O in orthorhombic Si₂N₂O", "Capture at the (+2/+1) level of v_O in orthorhombic Si₂N₂O, alone and with a neighbouring defect", "Capture at the (+2/+1) level of defects on a site of O in orthorhombic Si₂N₂O", "Capture at the (+2/+1) level of a vacancy on an anion's site, in several hosts"], "method": "Every value is calculated by DFT, and not measured, in our plane-wave PAW DFT code. Each is under its method's name: the screened hybrid HSE06; DD-r²SCAN, which is r²SCAN with a share of 1/ε∞ = 0.311 of unscreened exact exchange; the middle-range hybrid HISS; or plain r²SCAN, whose gap is too narrow. The cell has 160 sites, on r²SCAN's lattice, with one mean-value k-point and smooth cutoffs centred on 510 eV (HSE06 and HISS) and 540 eV (DD-r²SCAN and r²SCAN). Each charge's start came from a search of many sites, shapes and spins in r²SCAN and HSE06, on an earlier build. HSE06 relaxed those starts. To find two states that a downhill path joins, one charge's structure is then given the other charge and relaxed. Each method relaxed both states at those spins, and followed each along the line through the minima, with closed shells kept unpolarised. Lower electronic states were searched for at both minima's structures, and not at the other points. The points take a looser SCF tolerance than the default, which moved a test's energy by under 0.2 meV. Where the carrier leaves its orbital on the defect, the difference of the two curves is extended as a straight line. Levels have Kumagai and Oba's correction (Phys. Rev. B 89, 195205), and count from that method's own band edges. The ions beyond the cell are added, as a second vibration that a point charge displaces, to the relaxation energies, Huang–Rhys factors, light, barriers and cross-sections. Cross-sections follow Alkauskas, Yan and Van de Walle (Phys. Rev. B 90, 075202), on each method's anharmonic curves. All take HSE06's electron–phonon coupling with the bands within 26 meV of the edge, uncorrected for the cell's charge, and a point charge's Sommerfeld factor at HSE06's harmonic mean mass. That analysis is by our own code. There is no spin–orbit coupling, dispersion term, vibrational entropy or narrowing of the gap by vibrations.", "lab_check": {"result": "This kind missed most of the marks that were set before it was compared with measurements. Only its levels passed. The figures are HSE06's, mostly for Si, Ge and GaN, and no gate oxide or silicon nitride was checked.", "levels": "Passed in HSE06 and DD-r²SCAN, and missed in the other two. 55 of 57 were found, and missed by 0.13 eV on average (10% of the gap), and by up to 0.67. DD-r²SCAN's missed by 0.13, HISS's by 0.18 and r²SCAN's by 0.28. Differences within a host missed by 0.14 eV, which is 90% of their mean size, though those over 0.2 eV had the right sign in 93% of pairs. The only three in oxides (Ga₂O₃ and ZnO) were all about 0.4 eV too shallow (34 to 71% of their depth). HSE06's gaps of GaN and AlN are 8% too narrow, and the other hybrids' 5 to 16% too wide. Oxides' gaps may be further off.", "relaxation_energies": "Missed. 20 were too large by 0.17 eV on average (53% of the measured mean), as an offset and not a factor, and the other hybrids' were larger still. In GaN about 0.07 eV of that comes from how the measured ones are defined. Changes within a host were good to 28%, and those over 0.1 eV had the right sign in 96% of pairs. Ten phonon energies were 37% too low, largely as they leave out the ions beyond the cell.", "light": "Missed. All 16 energies were too low, by 0.45 eV on average (17%; DD-r²SCAN's missed by 12% and HISS's by 11%) and by up to 1.3 in ZnO, though changes over 0.2 eV within a host all had the right sign. Ten widths in GaN were within 11% on average, but their order was unreliable.", "cross_sections": "Missed badly. 30 of 44 got a value. The 16 that release under three times their relaxation energy were off by a median factor of 10, and by up to 10⁵. The other 14 were off by a median factor of about 6,000, and by up to 10¹⁰ or more, nearly all too low, as were all 7 at attractive centres.", "barriers": "Missed. The cross-sections' own had a value for only 11, which missed by 0.02 eV on average, or as much as their size. Of the 16 classical barriers on the curves, 8 were under 0.1 eV, and the rest were 0.12 to 2.3 eV. So a high barrier or a small cross-section here doesn't show that the real capture is slow."}, "known_error": "A random sample, of 69 levels of 25 defects, was repeated in HSE06 in a cell about twice as large, at one k-point. In gaps over 2 eV the levels moved by 0.3% of the gap on average, the relaxation energies by 1.5% of their mean and the barriers by 5% of theirs. In narrower gaps those were 1.3%, 7% and 27%, the last mostly in a few cases. Cross-sections typically moved under twofold, but at worst by over 10⁵ (in Ge). By the later, fuller set of those repeats, about one in nine distances between the minima, and one in seven Huang–Rhys factors, moved by 10% or more. Searching 26 crossings in all coordinates changed their barriers by about 20% of their mean, and lowered 5 by over 0.1 eV. In a small cell, VASP's HSE06 repeated 172 sums of the two relaxation energies to 0.3% of their mean in the wider gaps, and to 0.5% in the narrower. In one more it ended in another electronic state, and was 55% higher. A barrier that rests on an extended curve is rough. Searching 61 defects again, with three times the random moves, found a lower state at 7 of their 183 stable charges (4%).", "definitions": "Q is the mass-weighted distance along the straight line from the higher charge's minimum (x = 0) to the lower's (x = 1). A charge's relaxation energy is its energy at the other's structure above its own minimum. Its phonon energy is from the cell's curvature along Q about that minimum, and its Huang–Rhys factor counts the phonons in its relaxation. A barrier on the curves is the least classical energy at which the two states meet, with the carrier at its band's edge. Tunnelling or a crossing off the line can make a real activation energy far lower, and a repulsive centre's field adds to it. Marcus's is (released − λ)²/4λ, for the mean relaxation energy λ, where the two are within twofold. A capture is inverted if it releases more than the final charge's relaxation energy. Light's energies are vertical ones, between the level and that band's edge. They're given where they lie in the gap and both charges keep the carrier on the defect, and don't show that it glows. A width is at half height, for a Gaussian. It takes one vibration along the line for all those in the cell, and so is narrower than they would give wherever soft and stiff ones both take part. A cross-section is for direct capture by many phonons alone, into one final structure, and is the coefficient over √(3kT/m), with the density-of-states mass. It leaves out capture through excited or hydrogen-like states, other vibrations, Auger capture and light, so a real one can be far larger. The carrier is taken to be in its band, though many oxides trap holes by themselves. A host's atom between the sites, with an empty site beside it, has sometimes just swung aside by about 1 Å, with its bonds whole. A small v is a vacancy.", "band_gap_eV": {"HSE06": 6.6, "DD-r²SCAN": 8.05, "HISS": 7.43, "r²SCAN": 5.63}, "level_above_valence_band_eV": {"HSE06": 1.67, "DD-r²SCAN": 2.55, "HISS": 2.29, "r²SCAN": 0.89}, "distance_between_the_minima_u½Å": {"HSE06": 4.32, "DD-r²SCAN": 4.18, "HISS": 4.25, "r²SCAN": 4.23}, "longest_move_of_an_atom_Å": {"HSE06": 0.52, "DD-r²SCAN": 0.5, "HISS": 0.51, "r²SCAN": 0.51}, "part_of_each_relaxation_energy_from_ions_beyond_the_cell_eV": 0.24, "states": [{"charge": 2, "net_spin_μB": 0, "structure_in_HSE06": "A 2-fold site of O is empty.", "relaxation_energy_eV": {"HSE06": 1.98, "DD-r²SCAN": 2.1, "HISS": 2.18, "r²SCAN": 1.69}, "phonon_energy_meV": {"HSE06": 28, "DD-r²SCAN": 29, "HISS": 29, "r²SCAN": 27}, "Huang_Rhys_factor": {"HSE06": 65.0, "DD-r²SCAN": 66.0, "HISS": 69.0, "r²SCAN": 55.0}}, {"charge": 1, "net_spin_μB": 1, "structure_in_HSE06": "A 2-fold site of O is empty.", "relaxation_energy_eV": {"HSE06": 2.31, "DD-r²SCAN": 2.31, "HISS": 2.35, "r²SCAN": 2.23}, "phonon_energy_meV": {"HSE06": 34, "DD-r²SCAN": 35, "HISS": 35, "r²SCAN": 33}, "Huang_Rhys_factor": {"HSE06": 63.0, "DD-r²SCAN": 61.0, "HISS": 62.0, "r²SCAN": 62.0}}], "electron_capture": {"reaction": "v_O(+2) + e⁻ → v_O(+1)", "centre": "attractive", "energy_released_eV": {"HSE06": 4.92, "DD-r²SCAN": 5.5, "HISS": 5.14, "r²SCAN": 4.74}, "barrier_rests_on_an_extended_curve_in": "HSE06, DD-r²SCAN, HISS and r²SCAN", "Marcus's_barrier_eV": {"HSE06": 0.9, "DD-r²SCAN": 1.23, "HISS": 0.91, "r²SCAN": 0.98}, "emitted_light_eV": {"HSE06": 2.62, "DD-r²SCAN": 3.19, "HISS": 2.79, "r²SCAN": 2.5}, "its_width_at_0_K_eV": {"HSE06": 0.68, "DD-r²SCAN": 0.69, "HISS": 0.69, "r²SCAN": 0.68}, "absorbed_light_that_frees_the_carrier_eV": {"DD-r²SCAN": 7.6, "HISS": 7.33}, "doubts_on_the_cross_section": "An attractive centre often captures much faster through its hydrogen-like states.", "direct_multiphonon_cross_section_at_300_K_cm²": {"HSE06": 4.2e-20, "DD-r²SCAN": 2.6e-24, "HISS": 4.5e-21, "r²SCAN": 1.9e-19}, "its_range_among_the_hybrids_in_decades": 4.2, "in_HSE06": {"coupling_eV_per_u½Å": 0.09, "coupling_taken_at": "v_O(+1)", "Sommerfeld_factor_at_300_K": 37.0, "coefficient_at_300_K_cm³_per_s": 7.2e-13, "cross_section_cm²": {"150 K": 1.2e-21, "450 K": 9.8e-19}, "its_activation_energy_near_300_K_eV": 0.18}}, "hole_capture": {"reaction": "v_O(+1) + h⁺ → v_O(+2)", "centre": "repulsive", "energy_released_eV": {"HSE06": 1.67, "DD-r²SCAN": 2.55, "HISS": 2.29, "r²SCAN": 0.89}, "barrier_on_the_curves_eV": {"HSE06": 0.02, "DD-r²SCAN": 0.04, "HISS": 0.0}, "Marcus's_barrier_eV": {"HSE06": 0.03, "DD-r²SCAN": 0.01, "HISS": 0.0, "r²SCAN": 0.15}, "emitted_light_eV": {"DD-r²SCAN": 0.45, "HISS": 0.1}, "absorbed_light_that_frees_the_carrier_eV": {"HSE06": 3.98, "DD-r²SCAN": 4.86, "HISS": 4.64, "r²SCAN": 3.13}, "doubts_on_the_cross_section": "A point charge overstates the repulsion of so heavy or weakly screened a carrier.", "direct_multiphonon_cross_section_at_300_K_cm²": {"HSE06": 1.2e-21, "DD-r²SCAN": 8.2e-22, "HISS": 1.8e-21, "r²SCAN": 1.3e-23}, "its_range_among_the_hybrids_in_decades": 0.3, "in_HSE06": {"coupling_eV_per_u½Å": 0.013, "coupling_taken_at": "v_O(+2)", "Sommerfeld_factor_at_300_K": 2.3e-07, "coefficient_at_300_K_cm³_per_s": 9.3e-15, "cross_section_cm²": {"150 K": 1.3e-23, "450 K": 9.8e-21}, "its_activation_energy_near_300_K_eV": 0.15}}, "agreement_between_methods": {"the_level_lies": {"in the gap's lower half": "HSE06, DD-r²SCAN, HISS and r²SCAN"}, "the_lower_barrier_on_the_curves_is": {"the hole's": "HSE06, DD-r²SCAN, HISS and r²SCAN"}, "the_electron's_capture_is": {"inverted": "HSE06, DD-r²SCAN, HISS and r²SCAN"}, "the_hole's_capture_is": {"not inverted": "HSE06 and r²SCAN", "inverted": "DD-r²SCAN and HISS"}, "range_of_λ_among_the_hybrids_as_percent_of_its_mean": 6}, "atoms_in_HSE06": {"orbital_that_takes_the_carrier": "By Löwdin's projections at x = 0.4 and one k-point, which can make like atoms differ, it has 30% on Si2 (mostly p), 30% on Si1 (mostly p), 5% on N1 (mostly p) and 5% on N2 (mostly p), and 1% on the half of the atoms that is furthest from the defect.", "bonds_and_near_distances_that_change_most_Å_from_+2_to_+1": ["Si1–Si2 4.307 → 3.282", "N1–Si1 1.642 → 1.692", "N2–Si2 1.642 → 1.692", "Si1–N4 1.648 → 1.697", "Si2–N3 1.648 → 1.697", "Si1–N5 1.647 → 1.691", "Si2–N6 1.647 → 1.690"], "shortest_distances_between_a_vacancy's_neighbours_Å": ["Si–Si 4.31 → 3.28 (3.14 in the perfect crystal)"], "columns": "atom | place at x = 0, in Å from the defect's middle | move to x = 1, in Å | moments at x = 0 and 1, in μB | Bader charges likewise", "nearest_atoms": ["Si1 | -2.15 0.43 -0.29 | 0.51 -0.06 0.02 | 0.00 0.29 | 3.09 2.70", "Si2 | 2.15 0.43 -0.29 | -0.51 -0.06 0.02 | 0.00 0.29 | 3.09 2.71", "N1 | -2.51 -0.94 0.53 | 0.13 0.02 -0.01 | 0.00 0.05 | -2.37 -2.37", "N2 | 2.52 -0.94 0.53 | -0.14 0.02 -0.01 | 0.00 0.05 | -2.37 -2.37", "N3 | 2.01 1.86 0.51 | -0.09 -0.01 0.00 | 0.00 0.05 | -2.38 -2.38", "N4 | -2.01 1.87 0.51 | 0.09 -0.01 0.00 | 0.00 0.05 | -2.38 -2.37", "N5 | -2.03 0.49 -1.93 | 0.11 -0.01 0.00 | 0.00 0.05 | -2.36 -2.37", "N6 | 2.03 0.48 -1.93 | -0.11 -0.01 0.00 | 0.00 0.05 | -2.36 -2.37"]}, "curves_in_HSE06": {"columns": "x | Q in u½Å | the cell's energy in eV above its own minimum, of v_O(+2) | of v_O(+1). Brackets mark a point that the curve leaves out, as one charge's electrons are changing their state there or before it, and a dash one that wasn't obtained.", "points": ["-1.21 | -5.23 | 2.614 | –", "-0.90 | -3.89 | 1.413 | –", "-0.59 | -2.57 | 0.605 | –", "-0.28 | -1.23 | 0.137 | (3.005)", "0.00 | 0.00 | 0.000 | 2.065", "0.20 | 0.86 | 0.068 | 1.389", "0.40 | 1.73 | 0.277 | 0.820", "0.60 | 2.59 | 0.631 | 0.381", "0.80 | 3.46 | 1.125 | 0.099", "1.00 | 4.32 | 1.738 | 0.000", "1.24 | 5.36 | 2.543 | 0.148", "1.48 | 6.41 | (3.242) | 0.587", "1.76 | 7.61 | – | 1.332", "2.21 | 9.55 | – | 3.937"]}, "host_crystal": {"primitive_cell_Å": ["0.0000 0.0000 4.8559", "4.4423 2.7505 0.0000", "-4.4423 2.7505 0.0000"], "supercell_matrix": [[-2, 2, 1], [-2, -2, -1], [0, -2, 1]], "nearest_image_Å": 13.5, "means_over_directions_in_r²SCAN": {"optical_permittivity": 3.21, "static_permittivity": 5.98, "mean_longitudinal_optical_phonon_meV": 130}, "masses_of_one_band_and_valley_in_HSE06": {"electron": {"density_of_states": 0.46, "harmonic_mean": 0.46}, "hole": {"density_of_states": 2.3, "harmonic_mean": 2.3}}}, "notes_on_the_results": {"notes_with_values_in_HSE06_unless_they_name_another_method": ["v_O(+1) is never the lowest charge (a negative U), by at least 0.35 eV: +2 and 0 are equal at 1.33 eV from the valence band's edge."]}, "run_times": ["HSE06 relaxation and search for lower electronic states in our DFT code, 3 runs (159 atoms): 18 to 23 s each on one H200.", "HSE06 in our DFT code: both charges' relaxations, the points of both curves, and the searches for lower electronic states (159 atoms): 142 s on one H200.", "HSE06 relaxation of the perfect supercell, and band edges in the primitive cell, in our DFT code (160 atoms): 15 s on one H200.", "HSE06 electron–phonon couplings with the band edges in our DFT code (159 atoms): 106 s on one H200.", "DD-r²SCAN in our DFT code: both charges' relaxations, the points of both curves, and the searches for lower electronic states (159 atoms): 166 s on one H200.", "DD-r²SCAN relaxation of the perfect supercell, and band edges in the primitive cell, in our DFT code (160 atoms): 26 s on one H200.", "HISS in our DFT code: both charges' relaxations, the points of both curves, and the searches for lower electronic states (159 atoms): 159 s on one H200.", "HISS relaxation of the perfect supercell, and band edges in the primitive cell, in our DFT code (160 atoms): 36 s on one H200.", "r²SCAN in our DFT code: both charges' relaxations, the points of both curves, and the searches for lower electronic states (159 atoms): 333 s on 32 vCPUs (AMD EPYC).", "r²SCAN relaxation of the perfect supercell, and band edges in the primitive cell, in our DFT code (160 atoms): 18 s on 32 vCPUs (AMD EPYC)."]}